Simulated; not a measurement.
{"formula": "CaCo2AsN", "space_group": "Cmcm", "property": "band gap", "method": {"name": "HSE06, without phonons or spin–orbit coupling", "program": "dft", "known_error": "In our tests HSE06 left no gap in two magnets that are measured to have one of about 1 eV or more."}, "notes": ["The calculation keeps the crystal's symmetry, so it could miss a gap that needs orbitals or charges to order, or atoms to pair.", "The remaining notes are on the crystal's structure and ground state.", "r²SCAN can give a metal moments that are too large, or that the real one lacks, and can choose the wrong order."], "structure": {"cell": {"a": 3.655, "b": 10.924, "c": 6.816}, "sites": [["Ca", "4c", 0, 0.4594, 0.25], ["Co", "8f", 0, 0.1593, 0.0507], ["As", "4c", 0, 0.7328, 0.25], ["N", "4a", 0, 0, 0]], "relaxed_in": "r²SCAN", "starting_structure": "a calculated one, made by putting other elements into a structure from the Materials Project or the Crystallography Open Database and relaxing it with the learned potential PET-OMat"}, "values": {"band_gap_eV": 0.0}, "ground_state": {"method": "r²SCAN", "program": "dft", "energy_above_hull_meV_per_atom": 0, "band_gap_eV": 0.0, "magnetic_order": "antiferromagnetic"}, "run_times": {"this_property": ["HSE06 single point with band energies (20 atoms, 64 k-points, bands at 9 k-points, spin-polarised): 2.5 min on 16 vCPUs (AMD EPYC).", "HSE06 single point with band energies (20 atoms, 64 k-points, bands at 9 k-points, spin-polarised): 1.9 min on 32 vCPUs (AMD EPYC).", "PBEsol+U single point, 4 runs (20 atoms, 18 k-points, spin-polarised): 12 to 15 s each on 4 vCPUs (AMD EPYC), summing to 55 s.", "PBEsol+U search for the lowest filling of the orbitals (20 atoms, 18 k-points, spin-polarised, light settings): 1.8 min on 4 vCPUs (AMD EPYC).", "Together these used 1.8 vCPU-hours."]}}